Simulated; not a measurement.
{"film": "amorphous Ga–Zn oxide (Ga:Zn = 2:1)", "defect": "one added H", "method": "Plane-wave PAW DFT in VASP 6.6.1, with the potentials In_d, Ga_d_GW, Zn, O and H, at 450 eV, in a periodic amorphous cell of about 72 metal atoms, made self-consistent at the one k-point (¼, ¼, ¼). Each run begins with a rough one in PBEsol, which in a charged cell gives a BRMIX warning, as it starts from neutral atoms. Every run is a single point at a structure that r²SCAN relaxed in our DFT code, in a cell that a learned potential had quenched. A defect's structure is a minimum from a search about one site. It needn't be the lowest there, nor its charge the stable one. The cell has one defect for about 100 O, and a uniform background cancels any charge. Its O are matched to the perfect film's by the least movement, which also names any vacant site, and a distance from the defect is from the nearest of that site and its H. r²SCAN and LAK are meta-GGAs, and HSE06 is a screened hybrid. A shift is a core electron's binding energy, as XPS sees it, less its element's mean in the perfect cell. An initial-state shift has no hole, and is that of the depth of r²SCAN's 1s level, for the metals too. A shift with the hole comes from the cost in total energy of taking an electron from one atom's O 1s, In 3d, Ga 2p or Zn 2p shell and out of the cell, while the valence electrons relax, without spin, and the atoms and the other core electrons are held. That cost less the 1s level's depth is set against its mean over eight O, or two atoms of that metal, drawn at random from the perfect cell, and the difference is added to the initial-state shift. A defect's cell is aligned with the perfect one on the levels of the half of the atoms that lie furthest from the defect. The atoms described are any hydroxyl's O, the nearest metal to any H on metal and, where electrons are trapped, the nearby metal or pair of metals whose spheres gain most s electrons in r²SCAN. Beside an H, those must also match the metals that hold the electrons in our DFT code. If that leaves no O or no metal, the most changed one is added, which is that within 4 Å whose 1s level the defect moves most, up or down. In, Ga and Zn count as bonded to O within 2.65, 2.35 and 2.5 Å, and to H within 2.45, 2.2 and 2.25, and H to O within 1.3.", "film's_making": "The film is modelled by 8 cubic, periodic and stoichiometric cells of 168 atoms, with no surface and no hydrogen of their own. A learned potential cooled each from a melt, at 10 K/ps from 1,900 to 700 K, at no pressure. r²SCAN relaxed the cells to zero pressure, though a cube keeps a shear stress of about 1 GPa, and aged them: it put a vacancy (neutral, and +2) or a proton at each O, or a hydride beside each metal atom, relaxed, undid that and relaxed again, and kept any form that was over 0.04 eV lower with no O–O or metal–metal bond. A wider search can still find lower ones. A sputtered or ALD film isn't made so, and its structure may differ.", "known_errors": "An initial-state shift can have the wrong sign beside a defect: in our first 450 or so defects, r²SCAN's hole added 0.4 to 1.0 eV at a hydroxyl, and took 0.3 to 1.0 eV from a metal with trapped electrons, 0.2 ± 0.1 from a hydride's metal and 0.1 ± 0.2 from an O beside a vacancy. Beside a charged defect that was alone, with no free carriers, the shifts would be roughly 0.2 eV higher for each positive charge and lower for each negative one, which can be 100% of them, and that isn't added. The few drawn atoms leave the zero of the shifts with a hole unsure by about 0.04 eV, or 8% of a shift of 0.5 eV. In five defects' cells, a cutoff of 600 eV or four k-points moved r²SCAN's shifts by at most 0.01 eV, or 2% of their mean size. Between gases, such shifts were within about 5% of those of PySCF with all electrons, though each metal had only two or three gases. No larger cell was tried, and no second code has repeated a film.", "lab_check": "Against hydroxyls' measured O 1s shifts in eight crystalline hydroxides and oxyhydroxides, r²SCAN's were 14% (0.16 eV) off on average, mostly too small, which passes our bar of 25%. LAK's and HSE06's were 12% off. In amorphous InGaZnO₄, ZnGa₂O₄ and ZnAl₂O₄, seven separations of O 1s from a metal's line, less the same in that metal's own oxide, were 92% (0.23 eV) off in r²SCAN, which misses that bar, though the sources themselves scatter by 0.1 to 0.3 eV. The shifts of metal–metal bonds in GaSe and InSe had the right sign and were 33% too small, but are too few for a test. No shift at a vacancy or a hydride was checked.", "series": "XPS shifts: added H atoms in amorphous Ga–Zn oxide (Ga:Zn = 2:1)", "cell": {"name": "cell 8, site 148", "atoms_with_no_defect": "Ga48 Zn24 O96", "side_Å": 12.94, "film's_density_g/cm³": 5.08}, "charge": "−1", "hydrogen_is": "H on metal", "atoms_within_4_Å_of_the_defect_or_described_below,_by_their_numbers_in_this_cell,_xyz_in_Å": "H 168: 0.00 0.00 0.00; Zn 54: 0.63 1.23 -0.86; Ga 1: -1.75 0.61 0.27; O 86: -1.83 -1.04 1.25; O 131: -1.33 1.56 -1.35; O 164: 0.79 -2.35 0.99; O 115: 2.50 0.39 0.97; O 94: 0.19 -1.65 -2.31; O 150: -1.47 1.82 1.66; Ga 40: 0.33 -2.74 -0.80; Ga 32: 2.40 -1.44 0.70; Ga 44: -0.51 -1.97 2.27; O 93: 0.89 3.02 -0.09; O 159: 2.36 1.29 -1.70; O 135: 0.07 -0.42 3.25; O 148: 2.38 -2.03 -1.06; Zn 53: 1.77 0.67 2.78; Ga 43: -0.19 3.17 1.39; Zn 65: -2.90 -2.04 -0.12; Zn 55: -1.54 0.64 3.17; O 157: -1.49 -3.27 -0.57; O 95: -3.62 0.42 -0.13; O 72: -2.82 -1.21 -2.04; Ga 8: -1.40 -1.32 -3.15; Ga 28: 3.54 1.34 -0.25; O 121: 1.15 2.47 2.69; Ga 3: -1.51 3.35 -1.58", "about_this_form": ["This form came from a search for H on metal, which usually isn't the lowest at this charge: in r²SCAN a hydroxyl beside a metal–metal bond is often lower."], "atoms": [{"line": "O 1s of atom 131", "is": "the most changed O within 4 Å", "neighbours_(and_how_many_O_each_metal_has)": "Ga at 1.81 Å (4 O), Ga at 1.92 Å (4 O), Zn at 2.05 Å (3 O)", "from_the_defect_Å": 2.45, "in_the_perfect_film": "Zn at 1.89 Å (3 O), Ga at 1.90 Å (4 O), Ga at 1.90 Å (4 O)", "moved_from_there_Å": 0.23, "initial-state_shift_in_r²SCAN_eV": -0.68, "of_which_the_change_from_the_perfect_film_eV": -1.1, "shift_with_the_hole_eV": {"r²SCAN": -0.85, "LAK": -0.84, "HSE06": -0.89}}, {"line": "Zn 2p of atom 54", "is": "the nearest metal to an H on metal", "neighbours": "O at 1.93, 1.97 and 2.05 Å; H at 1.63 Å; nearest metal Ga at 2.71 Å", "from_the_defect_Å": 1.63, "in_the_perfect_film": "O at 1.86, 1.89 and 1.93 Å; nearest metal Ga at 2.93 Å", "moved_from_there_Å": 0.34, "initial-state_shift_in_r²SCAN_eV": 0.0, "of_which_the_change_from_the_perfect_film_eV": -0.77, "shift_with_the_hole_eV": {"r²SCAN": -0.33, "LAK": -0.32, "HSE06": -0.38}}], "other_atoms_within_4_Å": {"columns": "the atom (and its neighbours), its distance from the defect in Å, its initial-state shift in r²SCAN, and the change in that from the perfect film, in eV", "rows": ["Ga 1 (4 O and 1 H, was 4 O) 1.87 -0.37 -0.22", "O 86 (Ga2Zn) 2.45 -0.76 -0.26", "O 164 (Ga3) 2.67 0.32 -0.16", "O 115 (Ga2Zn) 2.71 0.01 -0.32", "O 94 (Ga3) 2.85 -0.17 -0.21", "O 150 (Ga2Zn) 2.87 -0.45 -0.31", "Ga 40 (5 O, was 4 O) 2.87 -0.13 -0.09", "Ga 32 (4 O) 2.88 0.07 -0.02", "Ga 44 (5 O) 3.05 0.12 -0.18", "O 93 (GaZn2) 3.15 -0.91 -0.20", "O 159 (Ga2Zn) 3.19 -0.10 -0.36", "O 135 (Ga2Zn2) 3.28 -0.05 -0.20", "O 148 (Ga3Zn, was Ga2Zn) 3.30 -0.24 0.05", "Zn 53 (4 O) 3.36 -0.14 -0.14", "Ga 43 (5 O) 3.46 -0.52 -0.16", "Zn 65 (4 O) 3.55 -0.52 0.04", "Zn 55 (4 O) 3.58 -0.29 -0.18", "O 157 (Ga2Zn) 3.64 -0.62 -0.05", "O 95 (Ga2Zn) 3.64 -0.32 -0.17", "O 72 (Ga2Zn) 3.68 -0.38 -0.08", "Ga 8 (4 O) 3.70 -0.22 -0.09", "Ga 28 (4 O) 3.80 -0.16 -0.29", "O 121 (Ga2Zn) 3.83 -0.48 -0.12", "Ga 3 (4 O) 4.00 -0.17 -0.51"]}, "initial-state_shifts_in_r²SCAN_of_the_cell's_96_O": {"mean_change_from_the_perfect_film_of_the_14_within_4_Å_eV": -0.25, "greatest_eV": {"here": 0.77, "at_the_same_sites_in_the_perfect_film": 0.85}, "number_over_+0.8_eV": {"here": 0, "at_the_same_sites_in_the_perfect_film": 1}}, "rough_addition_to_the_shifts_beside_the_defect_if_it_were_alone,_with_no_background_or_free_carriers,_as_a_point_charge_in_the_film's_calculated_static_permittivity_eV": -0.25, "mean_seconds_for_one_hole_on_16_vCPUs,_with_the_last_two_starting_from_r²SCAN's_orbitals": {"the start in PBEsol": 270, "r²SCAN": 336, "LAK": 286, "HSE06": 3329}, "run_times": ["r²SCAN ground state, with core levels and field gradients, in VASP, 2 runs (168 to 169 atoms): 672 to 736 s each on 16 vCPUs (AMD EPYC).", "single points with a core hole in r²SCAN, then LAK, then HSE06, in VASP, 2 runs (169 atoms): 3,164 to 5,281 s each on 16 vCPUs (AMD EPYC, Intel Xeon).", "LAK ground state, with core levels and field gradients, in VASP (169 atoms): 600 s on 16 vCPUs (Intel Xeon).", "HSE06 ground state, with core levels and field gradients, in VASP (169 atoms): 3,229 s on 16 vCPUs (AMD EPYC)."]}